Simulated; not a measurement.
{"step": "TiF4* + AlH2* → AlH2F* + TiF3*", "face": "γ-TiAl(110)", "about": "Part of a network of reactions for the thermal atomic layer deposition of TiAl on itself. The slab was cut from the crystal at rev-vdW-DF2's lattice (a = 2.808, c = 4.064 Å), and is 8.4 Å thick, with its lowest 57% of atoms held and Al outermost. Its indices are those of the usual four-atom cell, whose a is √2 times that one. In rev-vdW-DF2 it had the lowest surface energy, by only 1 to 3%, of 8 endings of 5 low-index faces that aren't polar, each in its smallest cell, at chemical potentials midway between those of the film's equilibria with its two neighbouring solids. In rev-vdW-DF2's tests of this slab with Cl, CO and an adatom, a finer k-mesh than the energies' moved an energy of adsorption by up to 0.02 eV (1.3%), a wider cell (where the site was the same) by 0.02 eV (1.4%), and more held layers by 0.09 eV (6.0%), where the percentages are of those energies' mean size. The film is taken to be this form of the crystal, though it may grow in another, or be amorphous. The clean slab has no moment in rev-vdW-DF2, but r²SCAN+rVV10 has a magnetic state that is 5 meV an atom lower, which isn't used.", "method": "Plane-wave PAW DFT in our DFT code. rev-vdW-DF2 made the structures and vibrations, from starts that learned potentials proposed, and r²SCAN+rVV10, optB88-vdW and RPBE are single points on those structures. optB88-vdW is close kin to rev-vdW-DF2, so their agreement shows little, and RPBE has no dispersion, so it binds large fragments too weakly. A star marks what is adsorbed. Each fragment is alone in its cell on a clean face, where a film that grows is crowded and rough. Energies are electronic, with no zero-point energy unless they say so. The slab is Al48Ti36, with its lowest 48 atoms held, in a cell of 1.37 nm² by 25 Å, with a dipole correction. Its k-mesh is 2×2 shifted for structures and 3×3 for energies, which are extrapolated from a Gaussian smearing of 0.2 eV. Each energy had a search for lower electronic states. rev-vdW-DF2's also tested for a magnet, and the other methods have spin only where it found one. Wavenumbers are with the slab held still, so by the reduced mass the stretch of a bond to one of its atoms is too low, by up to about half where that atom is much the lighter. Reactants and products are each at their lowest found, and apart, from runs that aren't among those timed here. For a metal complex that any cycle doses, a whole silane, H2, O2, O3 and N2O, that is only among the forms in which it lands from the gas. Atoms count as bonded within 1.22 times the sum of their covalent radii plus 0.1 Å, and hollows of different stacking aren't told apart.", "search": "The learned potential PET-MAD began 18 scans and 40 guesses with the bonds half made, and refined the lowest, which it also tried at 24 other places. Another learned potential climbed from 32 copies of the lowest tops. DFT tried 2 of the lowest paths, and a lower one may exist. Moves between sites and conformers are taken to be faster than the step. One calculator jumped between all these structures, which is the likely cause of any warning on its trajectory's energy.", "known_errors": ["Against 15 barriers of small molecules on Ru, Rh, Ir and NiAl, derived from measurements (three are those of functionals that match molecular beams, one of them RPBE), the mean absolute error was 0.41 eV (46% of the mean size) in rev-vdW-DF2, 0.50 (55%) in r²SCAN+rVV10, 0.35 (39%) in optB88-vdW and 0.16 (18%) in RPBE. On average rev-vdW-DF2 put the 7 from the gas 0.56 eV (77%) too low, the 5 splittings on the surface 0.29 eV (31%) too low and the 3 recombinations 0.28 eV (22%) too high. In rev-vdW-DF2, 29 differences between them of over 0.2 eV (0.87 on average) were 58% off, and 86% had the right sign. So rev-vdW-DF2 missed our pass mark (0.2 eV and 25%, with differences under 50% off and 85% right in sign). RPBE met it. Trends between faces are barely tested. No measured case had a halogen, a precursor or a large ligand, or was on Mo or a silicide.", "In all 26 whole reactions that were checked against tabulated enthalpies (of metal halides, carbonyls and RuO₄), all four methods put the way from the gaseous precursor to the film too far uphill, by a mean 1.6 to 1.9 eV a molecule (47% to 57% of the mean size). Their spread doesn't show this error, and how it's shared among the steps is unknown.", "A random 162 steps were searched again on PET-MAD alone, about three times as hard and from another seed. In rev-vdW-DF2 its top was over 0.1 eV lower (about 14% of a typical barrier) in 24, and that much higher in 11. Only 10 of the lower ones were converged saddles that lead to the products, and those were at most 0.5 eV lower.", "As a test of the program alone, VASP made r²SCAN+rVV10 single points on the same structures for 1099 steps of smaller fragments without spin. Its barriers differed from our DFT code's by a mean 0.004 eV (0.6% of their mean size), and by at most 0.03."], "outcome": "The top is a saddle that was converged on DFT's forces, with a negative curvature along its mode. DFT relaxations from its two sides gave the structures before and after it. Those could stop at 0.05 eV/Å, so either may be a shelf and no true minimum.", "top_above_the_reactants_eV": {"rev-vdW-DF2": 0.65, "r²SCAN+rVV10": 0.72, "optB88-vdW": 0.64, "RPBE": 0.63, "range": "0.09 eV, 14% of their mean size (0.08 eV without RPBE)"}, "reaction_energy_eV": {"rev-vdW-DF2": 0.37, "r²SCAN+rVV10": 0.47, "optB88-vdW": 0.42, "RPBE": 0.32, "range": "0.15 eV, 38% of their mean size (0.10 eV without RPBE)", "signs": "agree"}, "rates": {"about": "By transition-state theory, at kT/h over the highest in free energy of the top and the two sides, with no tunnelling, diffusion or count of equivalent paths. Where two fragments meet, a constant is per site, and is to be multiplied by both coverages. The adsorbate's atoms vibrate harmonically on a rigid slab, with imaginary modes and those under 50 cm⁻¹ raised to that, which understates the entropy of what is loosely bound.", "°C": [200, 300, 400], "forward": {"rev-vdW-DF2_zero_point_change_to_the_top_eV": -0.02, "rev-vdW-DF2_prefactor_over_the_top_at_300_°C_per_s": "8.0e+12", "log10_rate_constant_per_s": {"rev-vdW-DF2": [6.1, 7.3, 8.2], "r²SCAN+rVV10": [5.4, 6.7, 7.7], "optB88-vdW": [6.2, 7.4, 8.2], "RPBE": [6.3, 7.5, 8.3], "range": [0.9, 0.8, 0.6], "range_without_RPBE": [0.8, 0.7, 0.5]}}, "backward": {"rev-vdW-DF2_zero_point_change_to_the_top_eV": -0.05, "rev-vdW-DF2_prefactor_over_the_top_at_300_°C_per_s": "1.7e+12", "log10_rate_constant_per_s": {"rev-vdW-DF2": [9.7, 10.2, 10.5], "r²SCAN+rVV10": [10.0, 10.5, 10.8], "optB88-vdW": [10.2, 10.6, 10.9], "RPBE": [9.4, 9.9, 10.3], "range": [0.8, 0.7, 0.6], "range_without_RPBE": [0.5, 0.4, 0.4]}}}, "in_rev-vdW-DF2": {"apart": {"TiF4*": "Ti to 4 Al and 1 Ti; F to 1 Al (×4)", "AlH2*": "Al to 4 Al and 1 Ti; H to 1 Al", "AlH2F*": "Al to 4 Al and 1 Ti; H to 1 Al and 2 Ti; H to 1 Al", "TiF3*": "Ti to 4 Al and 1 Ti; F to 1 Al (×3)"}, "along_the_path": {"before": {"eV_against_the_top_on_the_structures_mesh": -0.61, "parting_Ti1–F5_Å": 1.99, "forming_F5–Al6_Å": 3.26, "bonded": "Ti to 4 Al and 1 Ti; F to 1 Al (×4); Al to 3 Al and 1 Ti; H to 1 Al"}, "top": {"eV_against_the_top_on_the_structures_mesh": 0.0, "parting_Ti1–F5_Å": 2.72, "forming_F5–Al6_Å": 2.14, "bonded": "Ti to 4 Al and 1 Ti; F to 1 Al (×4); Al to 4 Al and 1 Ti; H to 1 Al"}, "after": {"eV_against_the_top_on_the_structures_mesh": -0.07, "parting_Ti1–F5_Å": 3.27, "forming_F5–Al6_Å": 1.87, "bonded": "Ti to 4 Al and 1 Ti; F to 1 Al (×4); Al to 4 Al and 1 Ti; H to 1 Al"}}, "at_the_top": {"bonds_to_the_slab_Å": {"Ti1–Ti(s)": [2.63], "Ti1–Al(s)": [2.82, 2.82, 2.84, 2.88], "F2–Al(s)": [1.9], "F3–Al(s)": [1.88], "F4–Al(s)": [1.88], "F5–Al(s)": [1.85], "Al6–Al(s)": [2.67, 2.73, 3.04, 3.08], "Al6–Ti(s)": [2.76], "H7–Al(s)": [1.75]}, "own_bonds_Å": {"Ti1–F2": 1.98, "Ti1–F3": 1.97, "Ti1–F4": 1.97, "F5–Al6": 2.14, "Al6–H7": 1.8, "Al6–H8": 1.59}, "bader_charge_e": -2.57, "bader_charges_e": {"Ti1": 1.17, "F2": -0.85, "F3": -0.84, "F4": -0.84, "F5": -0.96, "Al6": 1.31, "H7": -0.87, "H8": -0.69}, "work_function_eV": {"clean": 4.29, "with_it": 4.65}, "d_band_centre_of_the_bonded_atoms_when_clean_eV": 1.13, "largest_move_of_a_slab_atom_Å": 0.21, "wavenumbers_cm-1": "173i 116 119 134 145 155 185 202 207 209 237 273 293 319 377 430 440 445 489 501 579 1082 1287 1855", "structure_Å": "Ti1 0.00 0.00 1.41; F2 -1.31 1.40 1.90; F3 1.51 -1.17 1.89; F4 -1.44 -1.27 1.87; F5 2.25 1.48 1.82; Al6 4.04 2.58 1.45; H7 5.45 1.51 1.82; H8 3.97 3.40 2.81; Ti(s) 0.02 0.06 -1.22; Al(s) -2.10 -1.37 0.11; Al(s) 2.07 -1.39 0.11; Al(s) -2.05 1.50 0.15; Al(s) 2.02 1.49 -0.02; Ti(s) 4.01 2.88 -1.29; Al(s) 6.13 1.45 0.20; Al(s) 6.10 4.26 -0.03; Al(s) 1.99 4.32 -0.06"}}, "doubts": ["Some of these results are doubtful; see the notes after them."], "notes_on_the_results": {"doubts": ["AlH2F* is 0.12 eV higher in rev-vdW-DF2 in the lowest pose found with no bond past the usual limit.", "TiF3* has a moment, but r²SCAN+rVV10 would make the whole slab a magnet. So that method ran without spin, and its energy includes rev-vdW-DF2's change with spin, of -0.01 eV.", "TiF3* has a moment in RPBE that differs from rev-vdW-DF2's by over 2 μB, so that energy may include the slab's own magnetism."]}, "run_times": ["a search for a fragment's poses with the learned potential PET-MAD (89 atoms): 943 s on 16 vCPUs (AMD EPYC).", "a search for a step's saddles with the learned potential PET-MAD (92 atoms): 2,335 s on 16 vCPUs (AMD EPYC).", "rev-vdW-DF2 search for a saddle and its ends in our DFT code, with the learned potential PET-MAD choosing the steps (92 atoms): 2,070 s on 16 vCPUs (Intel Xeon).", "rev-vdW-DF2 relaxation of a slab in our DFT code (84 atoms): 24 s on 16 vCPUs (AMD EPYC).", "rev-vdW-DF2 single point on a slab in our DFT code, with a search for lower electronic states, 3 runs (84 to 92 atoms): 22 to 301 s each on 16 vCPUs (AMD EPYC).", "r²SCAN+rVV10 single point on a slab in our DFT code, with a search for lower electronic states, 2 runs (84 to 92 atoms): 85 to 161 s each on 16 vCPUs (AMD EPYC).", "optB88-vdW single point on a slab in our DFT code, with a search for lower electronic states, 2 runs (84 to 92 atoms): 35 to 50 s each on 16 vCPUs (AMD EPYC).", "RPBE single point on a slab in our DFT code, with a search for lower electronic states, 2 runs (84 to 92 atoms): 26 to 34 s each on 16 vCPUs (AMD EPYC).", "searches for saddles and their ends with a learned potential, and not DFT (92 atoms): 11 s on one shared H100.", "rev-vdW-DF2 force constants of an adsorbate by finite differences in our DFT code, 2 runs (92 atoms): 314 to 756 s each on 16 vCPUs (AMD EPYC, Intel Xeon)."]}